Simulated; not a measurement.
{"series": "A molecule breaks one of a surface atom's bonds (the etchant: H₂O; the proton's relay: none; the surface: Si₀.₅Ge₀.₅(100), with OH on each dimer's Si and H on its Ge, on alternate sides of the row; the site: 6; the atom's end groups: (OH); the atom's bonds to the solid: 3; the kind of bond: one to the solid)", "what_changes": "the bond", "about": "These values are gathered from the members' own records, and the series may have further members that aren't given here. A pair of members is compared in the methods that have both. The methods disagree on it if two put it in opposite orders, each by more than any stated margin, and it's otherwise too close to tell if one is within that margin. Signs are counted likewise. A percentage is null where the mean size is within the margin. Agreement between methods doesn't show that they're right.", "quantities": [{"quantity": "the barrier from the lowest earlier minimum on the surface to the saddle, in eV", "methods_and_checks": [{"for": ["to *GeH (a dimer bond)"], "about": "Plane-wave PAW DFT on slabs in the DFT code, with no zero-point terms. A learned potential proposed the structures, r²SCAN+rVV10 converged them, and any other method is a single point on those. Where 17 saddles from the same search were set against experiments, mostly for small molecules on silicon and metals, r²SCAN+rVV10's energy from the gas was off by 0.38 eV on average (70% of their mean size), and too low in 16. Against seven measured activation energies of eliminations from silanes, halodisilanes and germanes in the gas, r²SCAN+rVV10 with zero-point terms was off by 0.18 eV on average (8%), and missed our mark on the changes between like reactions (0.28 eV off, or about 100% of their mean size). On those molecules ωB97M-V (7%) and CCSD(T) (5%) met our marks. The highest step of one atom's removal didn't predict the measured activation energies of eight whole etches of Si and SiO₂, and missed our mark. Three of those, all by halogens or their atoms, had a stage for which no path to a stable product was found, and the other five were off by 0.8 eV on average (about 80%). RPBE has no dispersion term, so can put a state that dispersion binds, as it does a large adsorbed molecule, far too high. The methods' agreement is therefore also counted without it."}, {"for": ["to *Si (a back bond)"], "about": "Plane-wave PAW DFT on slabs in the DFT code, with no zero-point terms. A learned potential proposed the structures, r²SCAN+rVV10 converged them, and any other method is a single point on those. Where 17 saddles from the same search were set against experiments, mostly for small molecules on silicon and metals, r²SCAN+rVV10's energy from the gas was off by 0.38 eV on average (70% of their mean size), and too low in 16. Against seven measured activation energies of eliminations from silanes, halodisilanes and germanes in the gas, r²SCAN+rVV10 with zero-point terms was off by 0.18 eV on average (8%), and missed our mark on the changes between like reactions (0.28 eV off, or about 100% of their mean size). On those molecules ωB97M-V (7%) and CCSD(T) (5%) met our marks. The highest step of one atom's removal didn't predict the measured activation energies of eight whole etches of Si and SiO₂, and missed our mark. Three of those, all by halogens or their atoms, had a stage for which no path to a stable product was found, and the other five were off by 0.8 eV on average (about 80%). RPBE has no dispersion term, so can put a state that dispersion binds, as it does a large adsorbed molecule, far too high. The methods' agreement is therefore also counted without it. A value “on a cluster” is a hybrid's on the slab, corrected to the named method on a cluster that is cut from it, and so isn't independent of that hybrid's."}], "members": [{"member": "to *GeH (a dimer bond)", "note": "Its own record lists a doubt.", "r²SCAN+rVV10": 1.3, "HSE06-D3(BJ)": 1.35, "rev-vdW-DF2": 1.26, "RPBE": 1.4, "ωB97M-V": 1.35}, {"member": "to *Si (a back bond)", "note": "Its own record lists a doubt.", "r²SCAN+rVV10": 1.65, "CCSD(T) on a cluster": 1.8, "HSE06-D3(BJ)": 1.66, "rev-vdW-DF2": 1.61, "RPBE": 1.72, "ωB97M-V": 1.7}], "agreement": {"margin": 0.03, "all methods but RPBE and CCSD(T) on a cluster": {"on_each_member's_sign": {"agree": 2, "disagree": 0}, "on_each_pair's_order": {"agree": 1, "disagree": 0}}, "all methods": {"on_each_member's_sign": {"agree": 2, "disagree": 0}, "on_each_pair's_order": {"agree": 1, "disagree": 0}}, "HSE06-D3(BJ) against r²SCAN+rVV10": {"on_each_member's_sign": {"agree": 2, "disagree": 0}, "on_each_pair's_order": {"agree": 1, "disagree": 0}, "mean_difference": 0.03, "mean_absolute_difference_as_percent_of_the_mean_size": 2.0, "mean_absolute_difference_in_changes_between_members_as_percent_of_their_mean_size": 11.4}, "rev-vdW-DF2 against r²SCAN+rVV10": {"on_each_member's_sign": {"agree": 2, "disagree": 0}, "on_each_pair's_order": {"agree": 1, "disagree": 0}, "mean_difference": -0.04, "mean_absolute_difference_as_percent_of_the_mean_size": 2.7, "mean_absolute_difference_in_changes_between_members_as_percent_of_their_mean_size": 0.0}, "ωB97M-V against r²SCAN+rVV10": {"on_each_member's_sign": {"agree": 2, "disagree": 0}, "on_each_pair's_order": {"agree": 1, "disagree": 0}, "mean_difference": 0.05, "mean_absolute_difference_as_percent_of_the_mean_size": 3.4, "mean_absolute_difference_in_changes_between_members_as_percent_of_their_mean_size": 0.0}, "RPBE against r²SCAN+rVV10": {"on_each_member's_sign": {"agree": 2, "disagree": 0}, "on_each_pair's_order": {"agree": 1, "disagree": 0}, "mean_difference": 0.085, "mean_absolute_difference_as_percent_of_the_mean_size": 5.8, "mean_absolute_difference_in_changes_between_members_as_percent_of_their_mean_size": 8.6}}}, {"quantity": "the largest rise on the whole way from the reactants to the products, any desorption included, in eV", "methods_and_checks": [{"for": ["to *GeH (a dimer bond)"], "about": "Plane-wave PAW DFT on slabs in the DFT code, with no zero-point terms. A learned potential proposed the structures, r²SCAN+rVV10 converged them, and any other method is a single point on those. Where 17 saddles from the same search were set against experiments, mostly for small molecules on silicon and metals, r²SCAN+rVV10's energy from the gas was off by 0.38 eV on average (70% of their mean size), and too low in 16. Against seven measured activation energies of eliminations from silanes, halodisilanes and germanes in the gas, r²SCAN+rVV10 with zero-point terms was off by 0.18 eV on average (8%), and missed our mark on the changes between like reactions (0.28 eV off, or about 100% of their mean size). On those molecules ωB97M-V (7%) and CCSD(T) (5%) met our marks. The highest step of one atom's removal didn't predict the measured activation energies of eight whole etches of Si and SiO₂, and missed our mark. Three of those, all by halogens or their atoms, had a stage for which no path to a stable product was found, and the other five were off by 0.8 eV on average (about 80%). RPBE has no dispersion term, so can put a state that dispersion binds, as it does a large adsorbed molecule, far too high. The methods' agreement is therefore also counted without it."}, {"for": ["to *Si (a back bond)"], "about": "Plane-wave PAW DFT on slabs in the DFT code, with no zero-point terms. A learned potential proposed the structures, r²SCAN+rVV10 converged them, and any other method is a single point on those. Where 17 saddles from the same search were set against experiments, mostly for small molecules on silicon and metals, r²SCAN+rVV10's energy from the gas was off by 0.38 eV on average (70% of their mean size), and too low in 16. Against seven measured activation energies of eliminations from silanes, halodisilanes and germanes in the gas, r²SCAN+rVV10 with zero-point terms was off by 0.18 eV on average (8%), and missed our mark on the changes between like reactions (0.28 eV off, or about 100% of their mean size). On those molecules ωB97M-V (7%) and CCSD(T) (5%) met our marks. The highest step of one atom's removal didn't predict the measured activation energies of eight whole etches of Si and SiO₂, and missed our mark. Three of those, all by halogens or their atoms, had a stage for which no path to a stable product was found, and the other five were off by 0.8 eV on average (about 80%). RPBE has no dispersion term, so can put a state that dispersion binds, as it does a large adsorbed molecule, far too high. The methods' agreement is therefore also counted without it. A value “on a cluster” is a hybrid's on the slab, corrected to the named method on a cluster that is cut from it, and so isn't independent of that hybrid's."}], "members": [{"member": "to *GeH (a dimer bond)", "note": "Its own record lists a doubt.", "r²SCAN+rVV10": 1.3, "HSE06-D3(BJ)": 1.35, "rev-vdW-DF2": 1.26, "RPBE": 1.4, "ωB97M-V": 1.35}, {"member": "to *Si (a back bond)", "note": "Its own record lists a doubt.", "r²SCAN+rVV10": 1.65, "CCSD(T) on a cluster": 1.8, "HSE06-D3(BJ)": 1.66, "rev-vdW-DF2": 1.61, "RPBE": 1.72, "ωB97M-V": 1.7}], "agreement": {"margin": 0.03, "all methods but RPBE and CCSD(T) on a cluster": {"on_each_member's_sign": {"agree": 2, "disagree": 0}, "on_each_pair's_order": {"agree": 1, "disagree": 0}}, "all methods": {"on_each_member's_sign": {"agree": 2, "disagree": 0}, "on_each_pair's_order": {"agree": 1, "disagree": 0}}, "HSE06-D3(BJ) against r²SCAN+rVV10": {"on_each_member's_sign": {"agree": 2, "disagree": 0}, "on_each_pair's_order": {"agree": 1, "disagree": 0}, "mean_difference": 0.03, "mean_absolute_difference_as_percent_of_the_mean_size": 2.0, "mean_absolute_difference_in_changes_between_members_as_percent_of_their_mean_size": 11.4}, "rev-vdW-DF2 against r²SCAN+rVV10": {"on_each_member's_sign": {"agree": 2, "disagree": 0}, "on_each_pair's_order": {"agree": 1, "disagree": 0}, "mean_difference": -0.04, "mean_absolute_difference_as_percent_of_the_mean_size": 2.7, "mean_absolute_difference_in_changes_between_members_as_percent_of_their_mean_size": 0.0}, "ωB97M-V against r²SCAN+rVV10": {"on_each_member's_sign": {"agree": 2, "disagree": 0}, "on_each_pair's_order": {"agree": 1, "disagree": 0}, "mean_difference": 0.05, "mean_absolute_difference_as_percent_of_the_mean_size": 3.4, "mean_absolute_difference_in_changes_between_members_as_percent_of_their_mean_size": 0.0}, "RPBE against r²SCAN+rVV10": {"on_each_member's_sign": {"agree": 2, "disagree": 0}, "on_each_pair's_order": {"agree": 1, "disagree": 0}, "mean_difference": 0.085, "mean_absolute_difference_as_percent_of_the_mean_size": 5.8, "mean_absolute_difference_in_changes_between_members_as_percent_of_their_mean_size": 8.6}}}, {"quantity": "the saddle's energy from the gas, in eV", "methods_and_checks": [{"for": ["to *GeH (a dimer bond)"], "about": "Plane-wave PAW DFT on slabs in the DFT code, with no zero-point terms. A learned potential proposed the structures, r²SCAN+rVV10 converged them, and any other method is a single point on those. Where 17 saddles from the same search were set against experiments, mostly for small molecules on silicon and metals, r²SCAN+rVV10's energy from the gas was off by 0.38 eV on average (70% of their mean size), and too low in 16. Against seven measured activation energies of eliminations from silanes, halodisilanes and germanes in the gas, r²SCAN+rVV10 with zero-point terms was off by 0.18 eV on average (8%), and missed our mark on the changes between like reactions (0.28 eV off, or about 100% of their mean size). On those molecules ωB97M-V (7%) and CCSD(T) (5%) met our marks. The highest step of one atom's removal didn't predict the measured activation energies of eight whole etches of Si and SiO₂, and missed our mark. Three of those, all by halogens or their atoms, had a stage for which no path to a stable product was found, and the other five were off by 0.8 eV on average (about 80%). RPBE has no dispersion term, so can put a state that dispersion binds, as it does a large adsorbed molecule, far too high. The methods' agreement is therefore also counted without it."}, {"for": ["to *Si (a back bond)"], "about": "Plane-wave PAW DFT on slabs in the DFT code, with no zero-point terms. A learned potential proposed the structures, r²SCAN+rVV10 converged them, and any other method is a single point on those. Where 17 saddles from the same search were set against experiments, mostly for small molecules on silicon and metals, r²SCAN+rVV10's energy from the gas was off by 0.38 eV on average (70% of their mean size), and too low in 16. Against seven measured activation energies of eliminations from silanes, halodisilanes and germanes in the gas, r²SCAN+rVV10 with zero-point terms was off by 0.18 eV on average (8%), and missed our mark on the changes between like reactions (0.28 eV off, or about 100% of their mean size). On those molecules ωB97M-V (7%) and CCSD(T) (5%) met our marks. The highest step of one atom's removal didn't predict the measured activation energies of eight whole etches of Si and SiO₂, and missed our mark. Three of those, all by halogens or their atoms, had a stage for which no path to a stable product was found, and the other five were off by 0.8 eV on average (about 80%). RPBE has no dispersion term, so can put a state that dispersion binds, as it does a large adsorbed molecule, far too high. The methods' agreement is therefore also counted without it. A value “on a cluster” is a hybrid's on the slab, corrected to the named method on a cluster that is cut from it, and so isn't independent of that hybrid's."}], "members": [{"member": "to *GeH (a dimer bond)", "note": "Its own record lists a doubt.", "r²SCAN+rVV10": 0.66, "HSE06-D3(BJ)": 0.74, "rev-vdW-DF2": 0.67, "RPBE": 1.22, "ωB97M-V": 0.74}, {"member": "to *Si (a back bond)", "note": "Its own record lists a doubt.", "r²SCAN+rVV10": 0.98, "CCSD(T) on a cluster": 1.2, "HSE06-D3(BJ)": 1.04, "rev-vdW-DF2": 1.0, "RPBE": 1.51, "ωB97M-V": 1.08}], "agreement": {"margin": 0.03, "all methods but RPBE and CCSD(T) on a cluster": {"on_each_member's_sign": {"agree": 2, "disagree": 0}, "on_each_pair's_order": {"agree": 1, "disagree": 0}}, "all methods": {"on_each_member's_sign": {"agree": 2, "disagree": 0}, "on_each_pair's_order": {"agree": 1, "disagree": 0}}, "HSE06-D3(BJ) against r²SCAN+rVV10": {"on_each_member's_sign": {"agree": 2, "disagree": 0}, "on_each_pair's_order": {"agree": 1, "disagree": 0}, "mean_difference": 0.07, "mean_absolute_difference_as_percent_of_the_mean_size": 8.5, "mean_absolute_difference_in_changes_between_members_as_percent_of_their_mean_size": 6.2}, "rev-vdW-DF2 against r²SCAN+rVV10": {"on_each_member's_sign": {"agree": 2, "disagree": 0}, "on_each_pair's_order": {"agree": 1, "disagree": 0}, "mean_difference": 0.015, "mean_absolute_difference_as_percent_of_the_mean_size": 1.8, "mean_absolute_difference_in_changes_between_members_as_percent_of_their_mean_size": 3.1}, "ωB97M-V against r²SCAN+rVV10": {"on_each_member's_sign": {"agree": 2, "disagree": 0}, "on_each_pair's_order": {"agree": 1, "disagree": 0}, "mean_difference": 0.09, "mean_absolute_difference_as_percent_of_the_mean_size": 11.0, "mean_absolute_difference_in_changes_between_members_as_percent_of_their_mean_size": 6.3}, "RPBE against r²SCAN+rVV10": {"on_each_member's_sign": {"agree": 2, "disagree": 0}, "on_each_pair's_order": {"agree": 1, "disagree": 0}, "mean_difference": 0.545, "mean_absolute_difference_as_percent_of_the_mean_size": 66.5, "mean_absolute_difference_in_changes_between_members_as_percent_of_their_mean_size": 9.4}}}, {"quantity": "the adsorption energy, in eV", "methods_and_checks": [{"for": ["to *GeH (a dimer bond)"], "about": "Plane-wave PAW DFT on slabs in the DFT code, with no zero-point terms. A learned potential proposed the structures, r²SCAN+rVV10 converged them, and any other method is a single point on those. Where 17 saddles from the same search were set against experiments, mostly for small molecules on silicon and metals, r²SCAN+rVV10's energy from the gas was off by 0.38 eV on average (70% of their mean size), and too low in 16. Against seven measured activation energies of eliminations from silanes, halodisilanes and germanes in the gas, r²SCAN+rVV10 with zero-point terms was off by 0.18 eV on average (8%), and missed our mark on the changes between like reactions (0.28 eV off, or about 100% of their mean size). On those molecules ωB97M-V (7%) and CCSD(T) (5%) met our marks. The highest step of one atom's removal didn't predict the measured activation energies of eight whole etches of Si and SiO₂, and missed our mark. Three of those, all by halogens or their atoms, had a stage for which no path to a stable product was found, and the other five were off by 0.8 eV on average (about 80%). RPBE has no dispersion term, so can put a state that dispersion binds, as it does a large adsorbed molecule, far too high. The methods' agreement is therefore also counted without it."}, {"for": ["to *Si (a back bond)"], "about": "Plane-wave PAW DFT on slabs in the DFT code, with no zero-point terms. A learned potential proposed the structures, r²SCAN+rVV10 converged them, and any other method is a single point on those. Where 17 saddles from the same search were set against experiments, mostly for small molecules on silicon and metals, r²SCAN+rVV10's energy from the gas was off by 0.38 eV on average (70% of their mean size), and too low in 16. Against seven measured activation energies of eliminations from silanes, halodisilanes and germanes in the gas, r²SCAN+rVV10 with zero-point terms was off by 0.18 eV on average (8%), and missed our mark on the changes between like reactions (0.28 eV off, or about 100% of their mean size). On those molecules ωB97M-V (7%) and CCSD(T) (5%) met our marks. The highest step of one atom's removal didn't predict the measured activation energies of eight whole etches of Si and SiO₂, and missed our mark. Three of those, all by halogens or their atoms, had a stage for which no path to a stable product was found, and the other five were off by 0.8 eV on average (about 80%). RPBE has no dispersion term, so can put a state that dispersion binds, as it does a large adsorbed molecule, far too high. The methods' agreement is therefore also counted without it. A value “on a cluster” is a hybrid's on the slab, corrected to the named method on a cluster that is cut from it, and so isn't independent of that hybrid's."}], "members": [{"member": "to *GeH (a dimer bond)", "note": "Its own record lists a doubt.", "r²SCAN+rVV10": -0.64, "HSE06-D3(BJ)": -0.6, "rev-vdW-DF2": -0.58, "RPBE": -0.18, "ωB97M-V": -0.61}, {"member": "to *Si (a back bond)", "note": "Its own record lists a doubt.", "r²SCAN+rVV10": -0.66, "CCSD(T) on a cluster": -0.6, "HSE06-D3(BJ)": -0.62, "rev-vdW-DF2": -0.61, "RPBE": -0.21, "ωB97M-V": -0.62}], "agreement": {"margin": 0.03, "all methods but RPBE and CCSD(T) on a cluster": {"on_each_member's_sign": {"agree": 2, "disagree": 0}, "on_each_pair's_order": {"agree": 0, "disagree": 0, "too_close_to_tell": 1}}, "all methods": {"on_each_member's_sign": {"agree": 2, "disagree": 0}, "on_each_pair's_order": {"agree": 0, "disagree": 0, "too_close_to_tell": 1}}, "HSE06-D3(BJ) against r²SCAN+rVV10": {"on_each_member's_sign": {"agree": 2, "disagree": 0}, "on_each_pair's_order": {"agree": 0, "disagree": 0, "too_close_to_tell": 1}, "mean_difference": 0.04, "mean_absolute_difference_as_percent_of_the_mean_size": 6.2, "mean_absolute_difference_in_changes_between_members_as_percent_of_their_mean_size": null}, "rev-vdW-DF2 against r²SCAN+rVV10": {"on_each_member's_sign": {"agree": 2, "disagree": 0}, "on_each_pair's_order": {"agree": 0, "disagree": 0, "too_close_to_tell": 1}, "mean_difference": 0.055, "mean_absolute_difference_as_percent_of_the_mean_size": 8.5, "mean_absolute_difference_in_changes_between_members_as_percent_of_their_mean_size": null}, "ωB97M-V against r²SCAN+rVV10": {"on_each_member's_sign": {"agree": 2, "disagree": 0}, "on_each_pair's_order": {"agree": 0, "disagree": 0, "too_close_to_tell": 1}, "mean_difference": 0.035, "mean_absolute_difference_as_percent_of_the_mean_size": 5.4, "mean_absolute_difference_in_changes_between_members_as_percent_of_their_mean_size": null}, "RPBE against r²SCAN+rVV10": {"on_each_member's_sign": {"agree": 2, "disagree": 0}, "on_each_pair's_order": {"agree": 0, "disagree": 0, "too_close_to_tell": 1}, "mean_difference": 0.455, "mean_absolute_difference_as_percent_of_the_mean_size": 70.0, "mean_absolute_difference_in_changes_between_members_as_percent_of_their_mean_size": null}}}, {"quantity": "the reaction energy, in eV", "methods_and_checks": [{"for": ["to *GeH (a dimer bond)"], "about": "Plane-wave PAW DFT on slabs in the DFT code, with no zero-point terms. A learned potential proposed the structures, r²SCAN+rVV10 converged them, and any other method is a single point on those. Where 17 saddles from the same search were set against experiments, mostly for small molecules on silicon and metals, r²SCAN+rVV10's energy from the gas was off by 0.38 eV on average (70% of their mean size), and too low in 16. Against seven measured activation energies of eliminations from silanes, halodisilanes and germanes in the gas, r²SCAN+rVV10 with zero-point terms was off by 0.18 eV on average (8%), and missed our mark on the changes between like reactions (0.28 eV off, or about 100% of their mean size). On those molecules ωB97M-V (7%) and CCSD(T) (5%) met our marks. The highest step of one atom's removal didn't predict the measured activation energies of eight whole etches of Si and SiO₂, and missed our mark. Three of those, all by halogens or their atoms, had a stage for which no path to a stable product was found, and the other five were off by 0.8 eV on average (about 80%). RPBE has no dispersion term, so can put a state that dispersion binds, as it does a large adsorbed molecule, far too high. The methods' agreement is therefore also counted without it."}, {"for": ["to *Si (a back bond)"], "about": "Plane-wave PAW DFT on slabs in the DFT code, with no zero-point terms. A learned potential proposed the structures, r²SCAN+rVV10 converged them, and any other method is a single point on those. Where 17 saddles from the same search were set against experiments, mostly for small molecules on silicon and metals, r²SCAN+rVV10's energy from the gas was off by 0.38 eV on average (70% of their mean size), and too low in 16. Against seven measured activation energies of eliminations from silanes, halodisilanes and germanes in the gas, r²SCAN+rVV10 with zero-point terms was off by 0.18 eV on average (8%), and missed our mark on the changes between like reactions (0.28 eV off, or about 100% of their mean size). On those molecules ωB97M-V (7%) and CCSD(T) (5%) met our marks. The highest step of one atom's removal didn't predict the measured activation energies of eight whole etches of Si and SiO₂, and missed our mark. Three of those, all by halogens or their atoms, had a stage for which no path to a stable product was found, and the other five were off by 0.8 eV on average (about 80%). RPBE has no dispersion term, so can put a state that dispersion binds, as it does a large adsorbed molecule, far too high. The methods' agreement is therefore also counted without it. A value “on a cluster” is a hybrid's on the slab, corrected to the named method on a cluster that is cut from it, and so isn't independent of that hybrid's."}], "members": [{"member": "to *GeH (a dimer bond)", "note": "Its own record lists a doubt.", "r²SCAN+rVV10": -1.08, "HSE06-D3(BJ)": -0.93, "rev-vdW-DF2": -0.92, "RPBE": -0.34, "ωB97M-V": -1.13}, {"member": "to *Si (a back bond)", "note": "Its own record lists a doubt. It's to the lowest product found. The path's own is -0.62 eV in r²SCAN+rVV10.", "r²SCAN+rVV10": -0.67, "CCSD(T) on a cluster": -0.61, "HSE06-D3(BJ)": -0.48, "rev-vdW-DF2": -0.55, "RPBE": -0.03, "ωB97M-V": -0.71}], "agreement": {"margin": 0.03, "all methods but RPBE and CCSD(T) on a cluster": {"on_each_member's_sign": {"agree": 2, "disagree": 0}, "on_each_pair's_order": {"agree": 1, "disagree": 0}}, "all methods": {"on_each_member's_sign": {"agree": 1, "disagree": 0, "too_close_to_tell": 1}, "on_each_pair's_order": {"agree": 1, "disagree": 0}}, "HSE06-D3(BJ) against r²SCAN+rVV10": {"on_each_member's_sign": {"agree": 2, "disagree": 0}, "on_each_pair's_order": {"agree": 1, "disagree": 0}, "mean_difference": 0.17, "mean_absolute_difference_as_percent_of_the_mean_size": 19.4, "mean_absolute_difference_in_changes_between_members_as_percent_of_their_mean_size": 9.8}, "rev-vdW-DF2 against r²SCAN+rVV10": {"on_each_member's_sign": {"agree": 2, "disagree": 0}, "on_each_pair's_order": {"agree": 1, "disagree": 0}, "mean_difference": 0.14, "mean_absolute_difference_as_percent_of_the_mean_size": 16.0, "mean_absolute_difference_in_changes_between_members_as_percent_of_their_mean_size": 9.8}, "ωB97M-V against r²SCAN+rVV10": {"on_each_member's_sign": {"agree": 2, "disagree": 0}, "on_each_pair's_order": {"agree": 1, "disagree": 0}, "mean_difference": -0.045, "mean_absolute_difference_as_percent_of_the_mean_size": 5.1, "mean_absolute_difference_in_changes_between_members_as_percent_of_their_mean_size": 2.4}, "RPBE against r²SCAN+rVV10": {"on_each_member's_sign": {"agree": 1, "disagree": 0, "too_close_to_tell": 1}, "on_each_pair's_order": {"agree": 1, "disagree": 0}, "mean_difference": 0.69, "mean_absolute_difference_as_percent_of_the_mean_size": 78.9, "mean_absolute_difference_in_changes_between_members_as_percent_of_their_mean_size": 24.4}}}]}